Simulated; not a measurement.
{"formula": "VMn2Pd5", "space_group": "Pbam", "property": "a calculation that gave no result", "of": {"calculation": "magnetocrystalline anisotropy", "settings": {"functional": "r2SCAN", "self-consistent": false}}, "method": {"name": "magnetocrystalline anisotropy, for the crystal as relaxed in r²SCAN", "program": "dft"}, "notes": ["The remaining notes are on the crystal's structure and ground state.", "r²SCAN can give a metal moments that are too large, or that the real one lacks, and can choose the wrong order."], "structure": {"cell": {"a": 5.481, "b": 10.958, "c": 3.929}, "sites": [["V", "2a", 0, 0, 0], ["Mn", "4h", 0.2258, 0.3696, 0.5], ["Pd", "2c", 0, 0.5, 0], ["Pd", "4g", 0.0266, 0.7551, 0], ["Pd", "4h", 0.2271, 0.1173, 0.5]], "relaxed_in": "r²SCAN", "starting_structure": "a calculated one from the Alexandria database"}, "ground_state": {"method": "r²SCAN", "program": "dft", "energy_above_hull_meV_per_atom": 30, "magnetic_order": "ferrimagnetic"}, "notes_on_the_results": {"notes": ["The anisotropy is not settled, since spin–orbit coupling cants the spins or mixes the levels too strongly for second variation to hold. Second variation gives K = 0.097 MJ/m³, which isn't given as a value. Spin–orbit coupling is added to the collinear state by second variation. In r²SCAN the spin moments within atomic spheres are V −2.11, Mn 4.06, Pd1 0.12, Pd2 0.15, Pd3 0.13 μB. The net spin moment gives μ₀M = 0.63 T. The magnetic atoms are taken to be those of V and Mn. The finest k-mesh has 1,728 points, with 134 empty bands and a smearing of 0.1 eV."]}, "run_times": {"this_calculation": ["r²SCAN single point with force-theorem magnetic anisotropy, 2 runs (16 atoms, 216 k-points, spin-polarised): 2.4 min and 4.7 min (1,728-point k-mesh for the non-self-consistent bands) on 16 vCPUs (Intel Xeon).", "pymatgen, Ewald sums of magnetic dipoles: 1 s on 4 vCPUs (AMD EPYC).", "Together these used 1.9 vCPU-hours."]}}